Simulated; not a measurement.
{"formula": "Cd2GeO4", "space_group": "Pnma", "property": "orbital make-up of the electronic states", "method": {"name": "r²SCAN, with Löwdin's projections of the states", "program": "our DFT code", "known_error": "In our tests on 61 crystals, our DFT code and VASP agreed within 0.05 eV on a centre and 1 point on a share nine times in ten, but another choice of orbitals often changes a share by 10 to 60% of itself, and typically moves a centre by 0.1 eV, or by 0.3 for an early metal's d and 0.7 for a metal's p."}, "notes": ["Our DFT code projects the states on free atoms' orbitals, made orthogonal by Löwdin's method, and our own script averages over energy, so counts and shares are approximate.", "A shell's centre is the mean energy of the middle 80% of its filled states, over all its element's atoms, and its marks are the means around their 10% and 90% points. Its count includes its share of the bonds, so a formally empty shell has one too.", "What a shell has below the lowest energy that is counted, as in the 2s bands of N, O and F, is left out, so its count can be short.", "In our tests against measurement (in arXiv:1505.05245 and arXiv:2007.11150), r²SCAN put the d states of Zn and Cd 1.6 to 3.2 eV too high.", "Energies are from the valence-band top, and states are counted down to −12 eV, or −17 for Cd 4d and Ge 4s. A shell may have gaps between its marks, so its centre is a mean and needn't be a level. Weight in a distant band can pull a mark far out, and the centre too.", "The shares of the highest filled and the lowest empty state are means over any states that are degenerate with them. Those within 0.3 eV can differ, since a flatter band nearby can outweigh that state.", "The remaining notes are on the crystal's structure and ground state.", "The gap of an oxide of Zn, Cd, In or tetravalent Sn in r²SCAN is often half the real one."], "caution": "Some of these results are doubtful; see the notes after them.", "values": {"filled_shells": {"Cd 4d": {"electrons_per_atom": 9.9, "centre_eV": -6.15, "lower_mark_eV": -6.8, "upper_mark_eV": -4.4}, "Ge 4s": {"electrons_per_atom": 0.5, "centre_eV": -6.68, "lower_mark_eV": -7.6, "upper_mark_eV": -4.9}, "Ge 4p": {"electrons_per_atom": 1.0, "centre_eV": -3.74, "lower_mark_eV": -6.5, "upper_mark_eV": -1.9}, "O 2p": {"electrons_per_atom": 5.2, "centre_eV": -2.33, "lower_mark_eV": -5.8, "upper_mark_eV": -0.4}}, "shares_within_0.3_eV_of_the_valence_band_top_percent": {"O 2p": 88, "Cd 4d": 10, "the rest": 1}, "shares_within_0.3_eV_of_the_conduction_band_bottom_percent": {"Ge 4s": 9, "O 2p": 7, "Ge 4p": 1, "the rest": 83}, "shares_of_the_highest_filled_state_percent": {"O 2p": 89, "Cd 4d": 10, "the rest": 1}, "shares_of_the_lowest_empty_state_percent": {"Ge 4s": 9, "O 2p": 2, "Ge 4p": 1, "the rest": 88}}, "structure": {"cell": {"a": 11.179, "b": 6.597, "c": 5.22}, "sites": [["Cd", "4a", 0, 0, 0], ["Cd", "4c", 0.2197, 0.25, 0.4883], ["Ge", "4c", 0.4017, 0.25, 0.933], ["O", "4c", 0.0471, 0.25, 0.7105], ["O", "4c", 0.4038, 0.25, 0.2668], ["O", "8d", 0.1652, 0.539, 0.2801]], "relaxed_in": "r²SCAN", "starting_structure": "a measured one from the Crystallography Open Database"}, "ground_state": {"method": "r²SCAN", "program": "our DFT code", "energy_above_hull_meV_per_atom": 0, "magnetic_order": "none"}, "notes_on_the_results": {"notes": ["The rest of the states lies in shells that aren't named, such as most elements' outer s, or in no orbital, as between the atoms. At the conduction-band bottom it is so large that the named shells are a poor description. Most metals' empty p shells aren't projected on, so their neighbours' counts and shares take in part of that weight."]}, "run_times": {"this_property": ["Our DFT code, r²SCAN single point with density of states (28 atoms, 60 k-points, 495-point k-mesh for the density of states): 39 s on 16 vCPUs (AMD EPYC)."]}}